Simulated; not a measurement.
{"formula": "NaAgZn2Cl6", "space_group": "C2/c", "property": "Bader charges", "method": {"name": "r²SCAN+rVV10, with Bader's analysis of the density", "program": "our DFT code", "known_error": "In our tests on over 100 crystals, our DFT code's and VASP's mean charges of an element differed by 0.01 e in the median, and by about 0.3 e at most, in perchlorates, where our DFT code's match a calculation with all the electrons."}, "notes": ["A Bader charge is not an oxidation state: in a salt it's usually smaller, and in an alloy it also counts how the atoms share the space.", "Our own script averages the atoms' charges, and gives any maximum of the density on a bond between two like atoms of a non-metal or metalloid to those atoms.", "The remaining notes are on the crystal's structure and ground state.", "r²SCAN+rVV10 puts Cu's and Ag's filled d levels too high, so such a compound's gap is typically 1 to 2 eV too narrow, and can close."], "structure": {"cell": {"a": 12.634, "b": 11.532, "c": 6.614, "beta": 101.06}, "sites": [["Na", "4e", 0, 0.2293, 0.25], ["Ag", "4e", 0, 0.5989, 0.25], ["Zn", "8f", 0.2, 0.0891, 0.789], ["Cl", "8f", 0.1194, 0.4155, 0.1382], ["Cl", "8f", 0.1326, 0.2483, 0.624], ["Cl", "8f", 0.1341, 0.0708, 0.0917]], "relaxed_in": "r²SCAN+rVV10", "starting_structure": "a calculated one from the Alexandria database"}, "values": {"mean_charges_e": {"Na": 0.89, "Ag": 0.64, "Zn": 1.19, "Cl": -0.65}, "mean_basin_volumes_Å3": {"Na": 9.2, "Ag": 19.1, "Zn": 12.7, "Cl": 30.4}}, "ground_state": {"method": "r²SCAN+rVV10", "program": "our DFT code", "energy_above_hull_meV_per_atom": 12, "magnetic_order": "none"}, "run_times": {"this_property": ["Our DFT code, r²SCAN+rVV10 single point with Bader charges (20 atoms, 90 k-points): 24 s on 16 vCPUs (Intel Xeon)."]}}